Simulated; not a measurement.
{"material": "YPdZn", "space_group": "P-62m (189)", "method": "Plane-wave PAW DFT in our DFT code, on a perfect, fully ordered crystal, which may really be disordered, or stable only at another pressure or temperature. The main method, r²SCAN, relaxed it at 0 K within its space group, and searched its primitive cell for a lower electronic or magnetic state. Its Fermi surface is in r²SCAN, PBEsol, LAK (the meta-GGA of Lebeda, Aschebrock and Kümmel), HSE06 and r²SCAN with spin–orbit coupling, all from that structure and any moments, with no further search. Spin–orbit coupling is left out unless it's named. The interpolated bands were cut into sheets at a row of energies, for a thermal mean at 295 K, and Chambers's formula was summed over the electrons' semiclassical orbits on them, without magnetic breakdown. Except in any section on phonons, the scattering isn't calculated. Every state is assumed to have either the same mean free path λ or the same relaxation time, whose size then cancels from the weak-field Hall coefficient. In r²SCAN, PBEsol, LAK, HSE06 and r²SCAN with spin–orbit coupling the sheets are the program's coarser ones, since the run with the usual ones failed. The Hall tensors for assumed scattering in r²SCAN, PBEsol, LAK, HSE06 and r²SCAN with spin–orbit coupling, at 295 K, and any bands' parts of them, come instead from further runs, in which our own code summed the weak-field limit of Chambers's formula over the sheets' triangles, with no orbits. Those sheets were cut at the usual accuracy, though in PBEsol, LAK, HSE06 and r²SCAN with spin–orbit coupling without the program's optional refinement.", "definitions": "The Hall tensor R is that of E = (R B) × J, and is negative for electrons. Its mean is a third of its trace. The Hall density is 1/|eR|, from that mean, and counts the carriers only for a single round pocket. ρλ is the resistivity times an equal path, and its mean is that of the mean conductivity. The Hall mobility is the size of the mean R over the mean resistivity, so in an anisotropic metal it mixes directions. It's left out where the anisotropy is extreme, or puts it above the mobility for every choice of axes. The ballistic conductance is per area of the named plane. x lies along a, y in the plane of a and b, and z at right angles to both.", "tests": "Our tests, as shares of a Hall tensor's largest component (or of 0.5e-10 m³/C, if that is more), for assumed scattering: in the main method, finer meshes and sheets moved about 4,000 metals' tensors at 0 K by a median 0.3%, about one in 100 by over 10%, and the worst by 56%. Our own sum over the triangles stands in for the orbits where the usual sheets failed, where ρλ differs over tenfold between directions, or where the tensors at 0 and 295 K lie very far apart. In PBEsol, VASP with BoltzTraP2 repeated 131 cells of up to 8 atoms within a median 2.5% for equal paths and 5% for equal times, though a tenth were over about 20% off, and the worst 73%. The finer settings moved the mean transverse magnetoresistance at 100 T nm by a median 0.3% of itself and up to 20%, where it's over 0.001%. HSE06's k-mesh is twice as coarse as the others', and neither it nor the phonons' meshes were tested.", "lab_check": "Our Hall coefficients missed their lab check, which was fixed beforehand for equal paths. In 15 nonmagnetic compounds at room temperature, two of them silicides and none an aluminide, the main method's differed from the measured ones by a median 59%, with one sign wrong, and 5 of 14 elements' signs were wrong too. For equal times the compounds' differed by 57%, with no sign wrong. With the phonons' own scattering they differed by 39%, with no sign wrong, in the 14 that gave a value. Most of the measurements are of films or were read off figures, and three doubtful ones were left out. Other studies of three of our worst misses, which we looked for only afterwards, differ from those used by up to tenfold and lie nearer to ours, so these figures may overstate our errors up to twofold.", "series": ["Crystals in P-62m with 1+2 Pd, 3 Y and 3 X in the primitive cell: Hall coefficients"], "doubts": ["Some of these results are doubtful; see the notes after them."], "with_the_phonons'_scattering": "Its phonons weren't calculated, so its stability is unchecked too.", "Hall_coefficient_at_295_K_for_assumed_scattering_1e-10_m3_C": {"r²SCAN": {"equal_mean_free_paths": {"field along a": -1.93, "field along c": 0.392, "mean": -1.16}, "equal_relaxation_times": {"field along a": -1.7, "field along c": -6.76, "mean": -3.39}}, "PBEsol": {"equal_mean_free_paths": {"field along a": -2.18, "field along c": 1.13, "mean": -1.08}, "equal_relaxation_times": {"field along a": -1.78, "field along c": -5.65, "mean": -3.07}}, "LAK": {"equal_mean_free_paths": {"field along a": -1.98, "field along c": -0.035, "mean": -1.33}, "equal_relaxation_times": {"field along a": -1.67, "field along c": -7.71, "mean": -3.69}}, "HSE06": {"equal_mean_free_paths": {"field along a": -1.8, "field along c": -0.424, "mean": -1.34}, "equal_relaxation_times": {"field along a": -1.66, "field along c": -7.86, "mean": -3.73}}, "r²SCAN with spin–orbit coupling": {"equal_mean_free_paths": {"field along a": -2.05, "field along c": 0.684, "mean": -1.14}, "equal_relaxation_times": {"field along a": -1.7, "field along c": -6.88, "mean": -3.43}}}, "its_mean_for_equal_paths": {"sign": "All 5 methods with a value have it negative, though they share that assumption.", "range_across_methods_1e-10_m3_C": 0.26, "as_percent_of_their_mean_size": 21.0}, "from_that_mean": {"r²SCAN": {"sign": "as of electrons", "Hall_density_1e22_per_cm3": 5.4, "Hall_density_per_atom": 1.05, "Hall_mobility_for_each_nm_of_path_cm2_V_s": 0.806}, "PBEsol": {"sign": "as of electrons", "Hall_density_1e22_per_cm3": 5.79, "Hall_density_per_atom": 1.13, "Hall_mobility_for_each_nm_of_path_cm2_V_s": 0.767}, "LAK": {"sign": "as of electrons", "Hall_density_1e22_per_cm3": 4.7, "Hall_density_per_atom": 0.916, "Hall_mobility_for_each_nm_of_path_cm2_V_s": 0.902}, "HSE06": {"sign": "as of electrons", "Hall_density_1e22_per_cm3": 4.66, "Hall_density_per_atom": 0.909, "Hall_mobility_for_each_nm_of_path_cm2_V_s": 0.908}, "r²SCAN with spin–orbit coupling": {"sign": "as of electrons", "Hall_density_1e22_per_cm3": 5.49, "Hall_density_per_atom": 1.07, "Hall_mobility_for_each_nm_of_path_cm2_V_s": 0.782}}, "by_band_in_r²SCAN_for_equal_paths": {"about": "The bands near the Fermi level, upwards in energy, but for those with next to no part. Two that a screw axis sticks together on a face of the zone count as one.", "bands": [{"percent_of_the_conductivity": 26.0, "part_of_the_mean_Hall_coefficient_1e-10_m3_C": 0.146}, {"percent_of_the_conductivity": 32.3, "part_of_the_mean_Hall_coefficient_1e-10_m3_C": -0.354}, {"percent_of_the_conductivity": 20.9, "part_of_the_mean_Hall_coefficient_1e-10_m3_C": 0.205}, {"percent_of_the_conductivity": 13.5, "part_of_the_mean_Hall_coefficient_1e-10_m3_C": -0.29}, {"percent_of_the_conductivity": 7.3, "part_of_the_mean_Hall_coefficient_1e-10_m3_C": -0.862}]}, "magnetoresistance": {"about": "The rise of the resistivity in a field, in % and to no finer than 0.001, for equal paths. It depends only on the field times the path. A mean is over fields and currents along x, y and z. These values have no lab check.", "transverse_mean": {"r²SCAN": {"100 T nm": 2.9, "1000 T nm": 60.0}, "PBEsol": {"100 T nm": 3.2, "1000 T nm": 63.0}, "LAK": {"100 T nm": 2.7, "1000 T nm": 57.0}, "HSE06": {"100 T nm": 2.8, "1000 T nm": 57.0}, "r²SCAN with spin–orbit coupling": {"100 T nm": 2.9, "1000 T nm": 59.0}}, "longitudinal_mean": {"r²SCAN": {"100 T nm": 1.8, "1000 T nm": 29.0}, "PBEsol": {"100 T nm": 1.9, "1000 T nm": 30.0}, "LAK": {"100 T nm": 1.6, "1000 T nm": 27.0}, "HSE06": {"100 T nm": 1.6, "1000 T nm": 27.0}, "r²SCAN with spin–orbit coupling": {"100 T nm": 1.7, "1000 T nm": 28.0}}, "in_r²SCAN_at_100_T_nm": {"field along x": {"current along x": 2.4, "current along y": 5.6, "current along z": 1.6}, "field along y": {"current along x": 5.5, "current along y": 2.4, "current along z": 1.5}, "field along z": {"current along x": 1.7, "current along y": 1.7, "current along z": 0.4}}}, "Fermi_surface": {"r²SCAN": {"rho_lambda_1e-16_ohm_m2": {"along a": 20.1, "along c": 9.09, "mean": 14.3}, "mean_speed_1e5_m_s": 4.25, "ballistic_conductance_1e15_S_m2": {"(0001)": 0.655, "(10-10)": 0.402, "(11-20)": 0.395, "(10-11)": 0.636}}, "PBEsol": {"rho_lambda_1e-16_ohm_m2": {"along a": 19.0, "along c": 9.24, "mean": 14.1}, "mean_speed_1e5_m_s": 3.94, "ballistic_conductance_1e15_S_m2": {"(0001)": 0.654, "(10-10)": 0.422, "(11-20)": 0.416, "(10-11)": 0.639}}, "LAK": {"rho_lambda_1e-16_ohm_m2": {"along a": 21.4, "along c": 9.1, "mean": 14.7}, "mean_speed_1e5_m_s": 4.34, "ballistic_conductance_1e15_S_m2": {"(0001)": 0.647, "(10-10)": 0.382, "(11-20)": 0.375, "(10-11)": 0.626}}, "HSE06": {"rho_lambda_1e-16_ohm_m2": {"along a": 21.2, "along c": 9.18, "mean": 14.8}, "mean_speed_1e5_m_s": 4.93, "ballistic_conductance_1e15_S_m2": {"(0001)": 0.64, "(10-10)": 0.385, "(11-20)": 0.378, "(10-11)": 0.624}}, "r²SCAN with spin–orbit coupling": {"rho_lambda_1e-16_ohm_m2": {"along a": 20.6, "along c": 9.15, "mean": 14.5}, "mean_speed_1e5_m_s": 4.21, "ballistic_conductance_1e15_S_m2": {"(0001)": 0.65, "(10-10)": 0.393, "(11-20)": 0.387, "(10-11)": 0.629}}}, "at_0_K": {"Hall_coefficient_1e-10_m3_C": {"r²SCAN": {"equal_mean_free_paths": {"field along a": -1.65, "field along c": 0.805, "mean": -0.833}, "equal_relaxation_times": {"field along a": -1.84, "field along c": -6.4, "mean": -3.36}}}, "largest_change_of_a_component_with_finer_meshes_and_sheets_in_r²SCAN": {"equal_mean_free_paths": {"1e-10_m3_C": 0.033, "percent_of_the_largest_component": 2.0}, "equal_relaxation_times": {"1e-10_m3_C": 0.008, "percent_of_the_largest_component": 0.1}}}, "copper_calculated_likewise": {"Hall_coefficient_at_295_K_1e-10_m3_C": {"with_the_phonons'_scattering": {"r²SCAN": -0.399, "PBEsol": -0.389, "RPBE": -0.477}, "equal_mean_free_paths": {"r²SCAN": -0.357, "PBEsol": -0.358, "LAK": -0.35, "HSE06": -0.375}, "equal_relaxation_times": {"r²SCAN": -0.452, "PBEsol": -0.453, "LAK": -0.444, "HSE06": -0.472}}, "transverse_magnetoresistance_at_100_T_nm_percent": {"r²SCAN": 0.027, "PBEsol": 0.027, "LAK": 0.027, "HSE06": 0.028}}, "structure_in_r²SCAN": {"conventional_cell": {"lengths_A": [7.2632, 7.2632, 3.8432], "angles_deg": [90.0, 90.0, 120.0]}, "primitive_vectors_A": [[7.2632, 0.0, 0.0], [-3.6316, 6.2901, 0.0], [0.0, 0.0, 3.8432]], "fractional_sites": [["Y", 0.4055, 0.0, 0.0], ["Y", 0.0, 0.4055, 0.0], ["Y", 0.5945, 0.5945, 0.0], ["Pd", 0.0, 0.0, 0.0], ["Pd", 0.3333, 0.6667, 0.5], ["Pd", 0.6667, 0.3333, 0.5], ["Zn", 0.7507, 0.0, 0.5], ["Zn", 0.0, 0.7507, 0.5], ["Zn", 0.2493, 0.2493, 0.5]]}, "notes_on_the_results": {"doubts": ["In HSE06 the program warned of a possible lower state, with a gap or unpaired spins, though true metals can get that warning too. None was searched for.", "For a field along at least one axis, the Hall coefficient's sign depends on the scattering.", "In r²SCAN its ρλ differs 2.2-fold between directions, so a polycrystal's Hall coefficient can lie far from this mean."]}, "run_times": ["r²SCAN relaxation of the crystal, with a search for lower electronic states, in our DFT code (9 atoms): 145 s on 32 vCPUs (Intel Xeon).", "r²SCAN Fermi sheets at 295 K, with their orbits in a magnetic field, in our DFT code, in which at least one calculation stopped for want of memory: 77 s on 16 vCPUs (AMD EPYC).", "r²SCAN Fermi sheets at 295 K, with their orbits in a magnetic field, in our DFT code (9 atoms): 61 s on 16 vCPUs (Intel Xeon).", "r²SCAN Fermi sheets at 0 K, with their orbits in a magnetic field, in our DFT code, 2 runs (9 atoms): 84 to 168 s each on 16 vCPUs (Intel Xeon).", "PBEsol Fermi sheets at 295 K, with their orbits in a magnetic field, in our DFT code, in which at least one calculation stopped for want of memory: 92 s on 16 vCPUs (AMD EPYC).", "PBEsol Fermi sheets at 295 K, with their orbits in a magnetic field, in our DFT code (9 atoms): 32 s on 16 vCPUs (AMD EPYC).", "LAK Fermi sheets at 295 K, with their orbits in a magnetic field, in our DFT code, in which at least one calculation stopped for want of memory: 77 s on 16 vCPUs (AMD EPYC).", "LAK Fermi sheets at 295 K, with their orbits in a magnetic field, in our DFT code (9 atoms): 72 s on 16 vCPUs (AMD EPYC).", "HSE06 Fermi sheets at 295 K, with their orbits in a magnetic field, in our DFT code, in which at least one calculation stopped for want of memory: 147 s on 16 vCPUs (Intel Xeon).", "HSE06 Fermi sheets at 295 K, with their orbits in a magnetic field, in our DFT code (9 atoms): 125 s on 16 vCPUs (Intel Xeon).", "r²SCAN with spin–orbit coupling Fermi sheets at 295 K, with their orbits in a magnetic field, in our DFT code, in which at least one calculation stopped for want of memory: 150 s on 16 vCPUs (AMD EPYC).", "r²SCAN with spin–orbit coupling Fermi sheets at 295 K, with their orbits in a magnetic field, in our DFT code (9 atoms): 106 s on 16 vCPUs (Intel Xeon).", "r²SCAN Fermi sheets at 295 K, for the sum over their triangles, in our DFT code (9 atoms): 344 s on 16 vCPUs (Intel Xeon).", "PBEsol Fermi sheets at 295 K, for the sum over their triangles, in our DFT code (9 atoms): 23 s on 16 vCPUs (AMD EPYC).", "LAK Fermi sheets at 295 K, for the sum over their triangles, in our DFT code (9 atoms): 42 s on 16 vCPUs (AMD EPYC).", "HSE06 Fermi sheets at 295 K, for the sum over their triangles, in our DFT code (9 atoms): 177 s on 16 vCPUs (Intel Xeon).", "r²SCAN with spin–orbit coupling Fermi sheets at 295 K, for the sum over their triangles, in our DFT code (9 atoms): 75 s on 16 vCPUs (AMD EPYC)."]}